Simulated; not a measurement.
{"formula": "La2Ag4Zn3", "space_group": "Fmmm", "property": "Bader charges", "method": {"name": "r²SCAN, with Bader's analysis of the density", "program": "our DFT code", "known_error": "In our tests on over 100 crystals, our DFT code's and VASP's mean charges of an element differed by 0.01 e in the median, and by about 0.3 e at most, in perchlorates, where our DFT code's match a calculation with all the electrons."}, "notes": ["A Bader charge is not an oxidation state: in a salt it's usually smaller, and in an alloy it also counts how the atoms share the space.", "Our own script averages the atoms' charges, and gives any maximum of the density on a bond between two like atoms of a non-metal or metalloid to those atoms.", "Electrons between the atoms, as in an electride, count as an atom's unless the density has a maximum there."], "structure": {"cell": {"a": 5.393, "b": 9.509, "c": 14.382}, "sites": [["La", "8i", 0, 0, 0.3679], ["Ag", "16m", 0, 0.1673, 0.1687], ["Zn", "4a", 0, 0, 0], ["Zn", "8e", 0.25, 0.25, 0]], "relaxed_in": "r²SCAN", "starting_structure": "a calculated one from the Alexandria database"}, "values": {"mean_charges_e": {"La": 1.41, "Ag": -0.52, "Zn": -0.25}, "mean_basin_volumes_Å3": {"La": 22.2, "Ag": 21.9, "Zn": 17.4}}, "ground_state": {"method": "r²SCAN", "program": "our DFT code", "energy_above_hull_meV_per_atom": 19, "magnetic_order": "none"}, "run_times": {"this_property": ["Our DFT code, r²SCAN single point with Bader charges (9 atoms, 480 k-points): 38 s on 4 vCPUs (AMD EPYC)."]}}